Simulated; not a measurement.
{"subject": "Diffusion of one Os adatom on Ir(110)", "series": ["Adatoms on Ir(110), in which the adatom changes", "Os adatoms on metals' fcc (110) faces, in which the substrate's metal changes"], "substrate": "The cell has Ir₈₄ and one adatom, in 10.83 × 11.49 Å at 90°, and is 23.6 Å high. It was cut from the fcc crystal (a = 3.830 Å in PBEsol), with close-packed rows along x, and its lowest 36 atoms are held. The clean slab was relaxed in each semilocal method, also from one random shake, which found nothing lower by over 0.02 eV. No other reconstruction was tried, whatever the real face does.", "method": {"PBEsol": "Plane-wave PAW in the DFT code, with a cutoff of 420 eV (the middle of a smooth one), 3 × 3 k-points centred on Γ, Gaussian smearing of 0.15 eV extrapolated to zero, and a dipole correction. Spin is collinear, with a free moment. Each site and saddle is converged to 0.03 eV/Å on DFT's own forces, and each saddle's DFT curvature along its path is negative or nearly zero, unless a doubt says otherwise. Forces had an SCF tolerance of 1e-6 eV an atom, which is looser than the default. Each energy had the default, and the program's search for lower electronic states. In a magnetic slab that search keeps the order of the slab's moments.", "r²SCAN+rVV10": "Converged in the same way at its own lattice constant (+0.1%), with a cutoff of 570 eV. Its points began at PBEsol's, and it had no search of its own for other sites or paths.", "RPBE": "Converged in the same way at its own lattice constant (+1.5%), with a cutoff of 420 eV. Its points began at PBEsol's, and it had no search of its own for other sites or paths.", "search": "The learned potential PET-MAD-S v1.6.0, corrected to this case's 29 PBEsol points, proposed the structures. From 9 unlike places it found 2 sites and traced 2 paths between sites, and 2 exchanges with one surface atom, of which DFT followed the lowest if it came within about 0.6 eV of the hops. Every energy here is DFT's, but which sites a saddle joins, and the stability of each point in other directions, rest on that corrected potential.", "left_out": "The energies have no zero-point or thermal part, and no spin–orbit coupling. The cell is neutral, and the surface has no defects but those named."}, "known_errors": ["Against 87 measured barriers on flat faces, mostly of metals, r²SCAN+rVV10's median error is 26% (0.08 eV), more often too high than too low, which misses our mark of 20%. Between cases that share an adatom or a substrate and differ by over 0.1 eV, it has the right order in 169 of 186 pairs, with a mean error of 47% of the mean difference. The measurements have errors too, and those of different laboratories sometimes differ severalfold. On the 67 that all three have, the median errors are 25% in r²SCAN+rVV10, 26% in PBEsol and 19% in RPBE.", "Against 26 measured adsorption energies of metal atoms, nearly all on metals, r²SCAN+rVV10's median error is 26% (0.53 eV; always guessing the measured median gives 15%), and it binds too strongly in 21. That misses our mark of 10%.", "A harder search from other starts, begun on another potential, was made for 24 random cases of this sort. It changed none of 31 barriers by over 0.03 eV, and 2 more had a value in only one of the searches. Rearranged structures are only met by chance, and it met one over 0.1 eV below the usual search's lowest in 1 of those cases. In one its lowest site was 1.6 eV (20%) higher.", "In 15 random cases on flat metals, two more layers with a finer k-mesh and more vacuum changed barriers by a mean of 0.01 eV (2% of their mean size) and at most 0.03 eV, and adsorption energies by a mean of 0.04 eV (1% or less of their mean size) and at most 0.14 eV. In 1 case the larger cell gave no barrier. In one more the two cells' lowest sites were unlike structures, 2.8 eV apart.", "In 11 random cases on flat metals, a wider cell changed barriers by a mean of 0.01 eV (3% of their mean size) and at most 0.07 eV, and adsorption energies by a mean of 0.04 eV (1% of their mean size) and at most 0.11 eV. In one more the two cells' lowest sites were unlike structures, 1.1 eV apart."], "meanings": "An adsorption energy is from the clean slab and the free atom, and is negative where the atom binds. A barrier for hopping is the highest saddle on the lowest route that was found from the adatom's lowest site to a copy of it, less that site's energy. A structure counts as rearranged, and not as a site, if an atom of the slab has left its place, or if the adatom lies over 2 Å below where it would touch the slab from above (by covalent radii). In an exchange the adatom takes a surface atom's place, and that atom becomes the adatom. Its barrier also counts from the lowest site.", "doubts": ["Some of these results are doubtful; see the notes after them."], "energies_eV": {"barrier for hopping, in the easiest direction": {"PBEsol": 1.126, "r²SCAN+rVV10": 1.134, "RPBE": 1.006}, "barrier for hopping, in any other direction": {"PBEsol": 1.885, "r²SCAN+rVV10": 1.83, "RPBE": 1.521}, "barrier for exchange with a surface atom": {"PBEsol": 0.949, "r²SCAN+rVV10": 0.886, "RPBE": 0.809}, "adsorption energy": {"PBEsol": -8.015, "r²SCAN+rVV10": -7.165, "RPBE": -6.277}}, "agreement_between_methods": ["The barrier for hopping spans 0.128 eV among these 3 methods, or 12% of their mean size.", "The adsorption energy spans 1.738 eV among these 3 methods, or 24% of their mean size.", "Of the easiest hop and exchange, exchange is lower in PBEsol, r²SCAN+rVV10 and RPBE.", "They agree on the sign of each energy that more than one of them gives."], "rates_per_second": {"about": "At 25, 100, 250 and 400 °C, for crossing one copy of that saddle from the site that its barrier counts from, by transition-state theory with no tunnelling or recrossing. Every method takes PBEsol's prefactors, which treat the adatom alone, on a held slab, as a quantum harmonic oscillator. The prefactors haven't been checked against measurements, and an error of 0.1 eV in a barrier changes a rate 49-fold at 25 °C and 5.6-fold at 400 °C.", "hopping, in the easiest direction": {"prefactor": "1.1e12, 1.1e12, 1.1e12, 1.1e12 (from vibrations of 1.7, 2.6 and 5.3 THz at the site, and 4.6 and 4.7 THz across the saddle)", "PBEsol": "1.0e-7, 6.8e-4, 1.6e1, 4.1e3", "r²SCAN+rVV10": "7.4e-8, 5.3e-4, 1.3e1, 3.6e3", "RPBE": "1.1e-5, 2.8e-2, 2.2e2, 3.2e4", "fastest_over_slowest": "1.5e2, 54, 17, 9.1"}, "hopping, in any other direction": {"prefactor": "1.0e12, 1.0e12, 1.0e12, 1.0e12 (from vibrations of 1.7, 2.6 and 5.3 THz at the site, and 4.0 and 5.8 THz across the saddle)", "PBEsol": "1.4e-20, 3.5e-14, 7.0e-7, 7.8e-3", "r²SCAN+rVV10": "1.2e-19, 1.9e-13, 2.4e-6, 2.0e-2", "RPBE": "2.0e-14, 2.9e-9, 2.3e-3, 4.2e0", "fastest_over_slowest": "1.4e6, 8.2e4, 3.2e3, 5.3e2"}, "exchange with a surface atom": {"prefactor": "1.1e12, 1.1e12, 1.1e12, 1.1e12 (assumed to be that for hopping in the easiest direction, so these rates may be tenfold off or more)", "PBEsol": "9.9e-5, 1.7e-1, 7.9e2, 8.6e4", "r²SCAN+rVV10": "1.2e-3, 1.2e0, 3.2e3, 2.6e5", "RPBE": "2.3e-2, 1.3e1, 1.8e4, 9.6e5", "fastest_over_slowest": "2.3e2, 78, 22, 11"}}, "routes_in_PBEsol": {"barrier for hopping, in the easiest direction": "The route runs along the close-packed rows. On the corrected potential the route has 1 move, of 2.7 Å, and advances by (-2.7, 0.0) Å.", "barrier for hopping, in any other direction": "The route runs across the close-packed rows. On the corrected potential the route has 1 move, of 3.8 Å, and advances by (0.0, 3.8) Å.", "barrier for exchange with a surface atom": "On the corrected potential the Ir atom that is pushed out ends 4.5 Å from where the adatom was, across the close-packed rows."}, "sites_and_saddles_in_PBEsol": {"lowest site": {"place": "a hollow of the trough", "nearest_neighbours_A": "1 Ir at 2.49, 4 Ir at 2.56", "height_over_the_clean_slab's_outermost_atom_A": 1.21, "most_displaced_atom_of_the_slab": "Ir, by 0.12 Å", "adatom's_Bader_charge_e": 0.1, "adatom's_Hirshfeld_moment_muB": 0.0, "change_in_the_work_function_eV": -0.09, "atoms_around_the_adatom_A": "Os 0.00 0.00 0.00; Ir 0.00 0.00 -2.49; Ir -1.38 1.83 -1.14; Ir 1.38 1.83 -1.14; Ir -1.38 -1.83 -1.14; Ir 1.38 -1.83 -1.14; Ir -2.75 0.00 -2.43; Ir 2.75 0.00 -2.43"}, "saddle of the hop in the easiest direction": {"energy_over_the_lowest_site_eV": 1.126, "place": "a long bridge, in the trough", "nearest_neighbours_A": "2 Ir at 2.38, 1 Ir at 2.64, 1 Ir at 2.65", "height_over_the_clean_slab's_outermost_atom_A": 1.17, "most_displaced_atom_of_the_slab": "Ir, by 0.16 Å", "adatom's_Bader_charge_e": 0.13, "adatom's_Hirshfeld_moment_muB": 0.0, "change_in_the_work_function_eV": -0.19, "adatom's_rough_share_of_the_motion_along_the_path": 0.93, "atoms_around_the_adatom_A": "Os 0.00 0.00 0.00; Ir 0.00 -2.08 -1.15; Ir 0.00 2.08 -1.15; Ir 1.34 0.00 -2.28; Ir -1.34 0.00 -2.28; Ir 2.73 -1.94 -1.14; Ir 2.73 1.94 -1.14; Ir -2.73 -1.94 -1.14; Ir -2.73 1.94 -1.14"}, "saddle of the hop in another direction": {"energy_over_the_lowest_site_eV": 1.885, "place": "a short bridge, on a row", "nearest_neighbours_A": "2 Ir at 2.29", "height_over_the_clean_slab's_outermost_atom_A": 1.83, "most_displaced_atom_of_the_slab": "Ir, by 0.15 Å", "adatom's_Bader_charge_e": 0.04, "adatom's_Hirshfeld_moment_muB": 0.0, "change_in_the_work_function_eV": -0.35, "adatom's_rough_share_of_the_motion_along_the_path": 0.98, "atoms_around_the_adatom_A": "Os 0.00 0.00 0.00; Ir -1.48 -0.10 -1.74; Ir 1.48 -0.10 -1.74; Ir 0.00 1.80 -3.04; Ir 0.00 -2.02 -3.03; Ir -1.35 3.73 -1.83; Ir 1.35 3.73 -1.83"}, "saddle of the exchange": {"energy_over_the_lowest_site_eV": 0.949, "nearest_neighbours_A": "1 Ir at 2.34, 1 Ir at 2.42, 1 Ir at 2.52, 1 Ir at 2.60", "height_over_the_clean_slab's_outermost_atom_A": 0.94, "most_displaced_atom_of_the_slab": "Ir, by 0.87 Å", "adatom's_Bader_charge_e": 0.16, "adatom's_Hirshfeld_moment_muB": 0.0, "change_in_the_work_function_eV": 0.07, "adatom's_rough_share_of_the_motion_along_the_path": 0.3, "atoms_around_the_adatom_A": "Os 0.00 0.00 0.00; Ir -1.04 -2.05 -0.41; Ir 0.65 0.53 -2.27; Ir 1.96 -1.31 -0.88; Ir -0.72 2.34 -0.89; Ir -2.08 0.46 -2.10; Ir 1.97 2.38 -0.91; Ir -0.75 -1.43 -3.52; Ir -3.49 -1.50 -0.92; Ir 0.59 -3.31 -2.10; Ir 3.36 0.50 -2.14"}, "end of the exchange": {"nearest_neighbours_A": "1 Ir at 2.48, 1 Ir at 2.58, 1 Ir at 2.61, 1 Ir at 2.63, 2 Ir at 2.64, 1 Ir at 2.67, 1 Ir at 2.76", "height_over_the_clean_slab's_outermost_atom_A": 0.02, "most_displaced_atom_of_the_slab": "Ir, by 2.54 Å, with its neighbours 1 Os at 2.48, 1 Ir at 2.53, 1 Ir at 2.58, 1 Ir at 2.66, 1 Ir at 2.76 Å", "place": "in the place of the atom that it pushed out", "adatom's_Bader_charge_e": 0.27, "adatom's_Hirshfeld_moment_muB": 0.0, "change_in_the_work_function_eV": -0.06, "atoms_around_the_adatom_A": "Os 0.00 0.00 0.00; Ir -1.22 -1.77 1.25; Ir 1.36 -1.83 -1.22; Ir -1.37 -1.82 -1.27; Ir -0.01 0.09 -2.63; Ir 1.32 1.97 -1.15; Ir -1.36 1.95 -1.14; Ir 2.67 0.06 -0.01; Ir -2.76 0.03 0.03; Ir -0.02 -3.71 0.04; Ir 2.69 0.08 -2.63; Ir -2.73 0.08 -2.63; Ir -0.02 3.91 -0.01"}}, "clean_surface": {"work_function_eV": {"PBEsol": 5.07, "r²SCAN+rVV10": 5.05, "RPBE": 4.83}, "top_layer's_d_band_centre_from_the_Fermi_level_eV": {"PBEsol": {"Ir": -2.09}}, "largest_Hirshfeld_moment_of_an_atom_muB": {"PBEsol": 0.0, "r²SCAN+rVV10": 0.41, "RPBE": 0.0}}, "free_atom": {"moment_muB": {"PBEsol": 4.0, "r²SCAN+rVV10": 4.0, "RPBE": 4.0}}, "notes_on_the_results": {"doubts": ["For the lowest site, saddle of the hop in another direction and clean slab, the program warned in r²SCAN+rVV10 that it couldn't confirm the electronic state as the lowest.", "The methods give the adatom unlike spins at its lowest site, with 0.0 μB in PBEsol, 1.6 μB in r²SCAN+rVV10 and 0.0 μB in RPBE.", "The clean slab is magnetic in r²SCAN+rVV10 (up to 0.41 μB on an atom), but not in PBEsol and RPBE. That magnetism may be an error of the functional, which its values then carry."]}, "run_times": ["r²SCAN+rVV10 relaxation of a bulk metal in the DFT code (1 atoms): 12 s on 8 vCPUs (AMD EPYC).", "r²SCAN+rVV10 relaxation of a clean slab (84 atoms): 2,723 s on 16 vCPUs (AMD EPYC).", "PBEsol relaxation of a bulk metal in the DFT code (1 atoms): 8 s on 8 vCPUs (AMD EPYC).", "PBEsol relaxation of a clean slab, 2 runs (84 atoms): 101 to 340 s each on 16 vCPUs (AMD EPYC).", "search for sites and paths on the learned potential PET-MAD-S v1.6.0 (85 atoms): 262 s on 8 vCPUs (AMD EPYC).", "PBEsol single points that steer the search in the DFT code, 5 runs (85 atoms): 16 to 22 s each on one H100.", "search for sites and paths on the learned potential PET-MAD-S v1.6.0, corrected to the DFT points so far, 2 runs (85 atoms): 346 to 608 s each on 8 vCPUs (AMD EPYC, Intel Xeon).", "PBEsol points that settle a minimum, and its search for lower states, in the DFT code, 2 runs (85 atoms): 53 to 76 s each on one H100.", "PBEsol points that settle a saddle, and its search for lower states, in the DFT code, 4 runs (85 atoms): 55 to 71 s each on one H100.", "PBEsol single point of a clean slab, with the search for lower states, in the DFT code (84 atoms): 331 s on 16 vCPUs (AMD EPYC).", "PBEsol states of a free atom in the DFT code (1 atoms): 23 s on 8 vCPUs (AMD EPYC).", "PBEsol single points for the adatom's vibrations in the DFT code, 3 runs (85 atoms): 23 to 32 s each on one H100.", "r²SCAN+rVV10 single point of a clean slab, with the search for lower states, in the DFT code (84 atoms): 2,561 s on 16 vCPUs (AMD EPYC).", "r²SCAN+rVV10 states of a free atom in the DFT code (1 atoms): 363 s on 8 vCPUs (AMD EPYC).", "r²SCAN+rVV10 points that settle a minimum, and its search for lower states, in the DFT code (85 atoms): 118 s on one H100.", "r²SCAN+rVV10 points that settle a saddle, and its search for lower states, in the DFT code, 4 runs (85 atoms): 145 to 170 s each on one H100.", "RPBE relaxation of a bulk metal in the DFT code (1 atoms): 9 s on 8 vCPUs (AMD EPYC).", "RPBE relaxation of a clean slab, 2 runs (84 atoms): 121 to 388 s each on 16 vCPUs (AMD EPYC).", "RPBE single point of a clean slab, with the search for lower states, in the DFT code (84 atoms): 353 s on 16 vCPUs (AMD EPYC).", "RPBE states of a free atom in the DFT code (1 atoms): 55 s on 8 vCPUs (AMD EPYC).", "RPBE points that settle a minimum, and its search for lower states, in the DFT code (85 atoms): 54 s on one H100.", "RPBE points that settle a saddle, and its search for lower states, in the DFT code, 4 runs (85 atoms): 62 to 95 s each on one H100."]}